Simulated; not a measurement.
{"formula": "YCoIrGe2", "space_group": "I-4m2", "property": "relaxed structure and formation energy", "method": {"name": "r²SCAN", "program": "dft", "known_error": "On magnetic metals in our tests, it missed measured formation enthalpies by 0.08 eV per atom and volumes by 2% on average. Its competing phases and elements may have used any of our builds. Put on one zero, their energies agreed within 0.13 meV per atom in nine of ten, but about one magnetic run in fifty ended in another state."}, "notes": ["A learned potential took the relaxation's first steps, and DFT finished it. No distortion of lower symmetry was looked for, except any that an order of spins or orbitals brings, so the crystal may be unstable against one.", "The values with spin–orbit coupling rest on a further run, with no atom moved and the spins started along c. All the others leave it out.", "The hull is built from a list of measured and predicted phases of these elements, in the same method. Most of those were relaxed by a learned potential and then loosely by DFT, which in a few left the potential's cell as it was.", "In our tests the cohesive energies of 22 transition metals missed by 0.4 eV per atom on average, and a compound carries its elements' errors in proportion.", "The states at the Fermi level are averaged over about 0.1 eV.", "The formation energy is relative to hcp Y (ferromagnetic in r²SCAN, unlike the real metal; the moments lower that metal by about 40 meV per Y atom), ferromagnetic fcc Co (lower in r²SCAN than its usual form), fcc Ir and diamond Ge.", "Our list of phases has no other structure of this formula, so none was compared.", "r²SCAN puts the magnetic metals Cr, Fe and Co too low in energy beside many of their compounds, so one that has been made can seem unstable, most of all where that element is among its competing phases. In our tests, the formation energies of CoSb, Co₂P, Zr₂Co, HfCo₂, FeGe, FeSi and Cr₃Si lay about 0.1 to 0.2 eV per atom above measured ones, but those of Pt's alloys with Cr or Fe (CrPt₃, FePt, FePt₃ and Fe₃Pt) lay about as far below."], "caution": "Some of these results are doubtful; see the notes after them.", "values": {"formation_energy_eV_per_atom": -0.684, "energy_above_hull_meV_per_atom": 23, "cohesive_energy_eV_per_atom": 5.43, "band_gap_eV": 0.0, "states_at_fermi_level_per_eV_per_atom": 0.47, "unenhanced_sommerfeld_coefficient_mJ_per_K2_per_mol_of_atoms": 1.1, "density_g_per_cm3": 9.64, "volume_Å3_per_atom": 16.71, "magnetic_order": "antiferromagnetic", "kind_of_order_is_decided_in_this_method": true, "net_moment_μB_per_formula_unit": 0.0, "formation_energy_with_spin_orbit_eV_per_atom": -0.679, "band_gap_with_spin_orbit_eV": 0.0, "states_at_fermi_level_with_spin_orbit_per_eV_per_atom": 0.46, "dimensions_of_bonding": 3, "is_polar": false, "nearest_neighbours_Å": {"Co–Ge": 2.4, "Ir–Ge": 2.4, "Y–Ge": 3.12}, "neighbours": {"Y": "8 Ge at 3.12 Å, 4 Co at 3.26 Å and 4 Ir at 3.26 Å", "Co": "4 Ge at 2.40 Å, 4 Ir at 2.86 Å and 4 Y at 3.26 Å", "Ir": "4 Ge at 2.40 Å, 4 Co at 2.86 Å and 4 Y at 3.26 Å", "Ge": "2 Co at 2.40 Å, 2 Ir at 2.40 Å, 1 Ge at 2.52 Å and 4 Y at 3.12 Å"}, "lowest_mixture_of_other_formulas": [{"formula": "Y4Ir7Ge6", "space_group": "Im-3m", "share_of_atoms": 0.425, "formation_energy_eV_per_atom": -0.942, "structure_is_by_analogy": true}, {"formula": "YCo2Ge2", "space_group": "I4/mmm", "share_of_atoms": 0.375, "formation_energy_eV_per_atom": -0.557, "structure_is_from": "the Materials Project"}, {"formula": "CoGe", "space_group": "Pnma", "share_of_atoms": 0.1, "formation_energy_eV_per_atom": -0.104, "structure_is_by_analogy": true}, {"formula": "YIrGe2", "space_group": "Immm", "share_of_atoms": 0.1, "formation_energy_eV_per_atom": -0.875, "structure_is_from": "the Materials Project"}], "energy_above_that_mixture_meV_per_atom": 23}, "structure": {"cell": {"a": 4.042, "c": 10.228}, "sites": [["Y", "2a", 0, 0, 0], ["Co", "2c", 0, 0.5, 0.25], ["Ir", "2d", 0, 0.5, 0.75], ["Ge", "4e", 0, 0, 0.3767]], "relaxed_in": "r²SCAN", "before_relaxation": {"source": "a calculated one from the Alexandria database", "space_group": "I-4m2", "cell": {"a": 4.057, "c": 10.341}, "sites": [["Y", "2a", 0, 0, 0], ["Co", "2c", 0, 0.5, 0.25], ["Ir", "2d", 0, 0.5, 0.75], ["Ge", "4e", 0, 0, 0.377]]}}, "notes_on_the_results": {"notes": ["Only some starts reach its moments, and DFT often gives such a metal moments that the real one lacks, so this one's may not be real."]}, "run_times": {"relaxation_and_ground_state": ["The learned potential PET-OMat, first guess at the structure, which DFT may not use (5 atoms): 11 s on 4 vCPUs (AMD EPYC).", "r²SCAN single point, 12 runs: from 7 s (5 atoms, 400 k-points, light settings) to 37 s (10 atoms, 200 k-points, spin-polarised, light settings) on 4 vCPUs (AMD EPYC), summing to 3.2 min.", "r²SCAN single point, 2 runs (10 atoms, spin-polarised): 20 s (288 k-points, light settings) and 43 s (576 k-points) on 16 vCPUs (AMD EPYC).", "r²SCAN relaxation, 2 runs (5 atoms, 512 k-points, 6 steps): 19 to 20 s each on 4 vCPUs (AMD EPYC).", "r²SCAN relaxation (10 atoms, 240 k-points, spin-polarised, 6 steps): 30 s on 16 vCPUs (AMD EPYC).", "r²SCAN single point with band energies (10 atoms, 576 k-points, bands at 432 k-points, spin-polarised): 72 s on 16 vCPUs (AMD EPYC).", "r²SCAN single point with density of states (10 atoms, 144 k-points, 1,152-point k-mesh for the density of states, spin-polarised): 34 s on 16 vCPUs (AMD EPYC).", "r²SCAN+SOC single point with density of states (10 atoms, 144 k-points, 1,152-point k-mesh for the density of states): 97 s on 16 vCPUs (AMD EPYC).", "Together these used 95 vCPU-minutes."]}}